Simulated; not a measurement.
{"formula": "K2CuInCl6", "space_group": "Fm-3m", "property": "relaxed structure and formation energy", "method": {"name": "r²SCAN+rVV10", "program": "dft"}, "notes": ["A learned potential took the relaxation's first steps, and DFT finished it. No distortion of lower symmetry was looked for, except any that an order of spins or orbitals brings, so the crystal may be unstable against one.", "The hull is built from a list of measured and predicted phases of these elements, in the same method. Most of those were relaxed by a learned potential and then loosely by DFT, which in a few left the potential's cell as it was.", "In our tests the cohesive energies of 22 transition metals missed by 0.4 eV per atom on average, and a compound carries its elements' errors in proportion.", "The formation energy is relative to bcc K, fcc Cu, fcc In and Cl₂ molecules.", "Our list of phases has no other structure of this formula, so none was compared.", "The relaxed crystal is itself among the listed phases, one from the Materials Project.", "r²SCAN binds monovalent Cu in halides too weakly against divalent Cu and the metal, by 0.3 to 0.5 eV for each Cu atom in our tests against measurement. So it makes the real CuCl, CuBr and CuI unstable, and halides with less Cu too stable.", "r²SCAN+rVV10 puts Cu's and Ag's filled d levels too high, so such a compound's gap is typically 1 to 2 eV too narrow, and can close."], "caution": "Some of these results are doubtful; see the notes after them.", "values": {"formation_energy_eV_per_atom": -1.631, "energy_above_hull_meV_per_atom": 36, "cohesive_energy_eV_per_atom": 3.28, "band_gap_eV": 0.12, "gap_is_direct": true, "least_direct_gap_eV": 0.12, "density_g_per_cm3": 3.15, "volume_Å3_per_atom": 24.74, "magnetic_order": "none", "dimensions_of_bonding": 3, "is_polar": false, "nearest_neighbours_Å": {"Cu–Cl": 2.46, "In–Cl": 2.52, "K–Cl": 3.52}, "neighbours": {"K": "12 Cl at 3.52 Å [KCl₁₂ cuboctahedron]", "Cu": "6 Cl at 2.46 Å [CuCl₆ octahedron]", "In": "6 Cl at 2.52 Å [InCl₆ octahedron]", "Cl": "1 Cu at 2.46 Å, 1 In at 2.52 Å (Cu–Cl–In 180°) and 4 K at 3.52 Å"}, "lowest_mixture_of_other_formulas": [{"formula": "K3InCl6", "space_group": "P2_1/c", "share_of_atoms": 0.667, "formation_energy_eV_per_atom": -2.017, "structure_is_from": "the Materials Project"}, {"formula": "Cu3Cl4", "space_group": "I-42m", "share_of_atoms": 0.175, "formation_energy_eV_per_atom": -0.725, "structure_is_from": "OQMD"}, {"formula": "InCl3", "space_group": "C2/m", "share_of_atoms": 0.133, "formation_energy_eV_per_atom": -1.461, "structure_is_by_analogy": true}, {"formula": "Cu", "share_of_atoms": 0.025}], "energy_above_that_mixture_meV_per_atom": 36}, "structure": {"cell": {"a": 9.966}, "sites": [["K", "8c", 0.25, 0.25, 0.25], ["Cu", "4a", 0, 0, 0], ["In", "4b", 0.5, 0.5, 0.5], ["Cl", "24e", 0.2467, 0, 0]], "relaxed_in": "r²SCAN+rVV10", "before_relaxation": {"source": "a calculated one from the Open Quantum Materials Database", "space_group": "Fm-3m", "cell": {"a": 10.071}, "sites": [["K", "8c", 0.25, 0.25, 0.25], ["Cu", "4a", 0, 0, 0], ["In", "4b", 0.5, 0.5, 0.5], ["Cl", "24e", 0.2464, 0, 0]]}}, "notes_on_the_results": {"notes": ["With a gap as narrow as this crystal's, r²SCAN+rVV10 can put the wrong valley lowest, as it does in Ge.", "Through its 6 Cl, Cu shares corners with 6 In. Through its 6 Cl, In shares corners with 6 Cu. That count leaves out K.", "No moments survive from a start with parallel spins.", "The band gap is direct, at Γ."], "on_the_method": {"known_error": "On compounds with a large volume per atom in our tests, it missed measured formation enthalpies by 0.06 eV per atom and volumes by 1.7% on average. Its competing phases and elements may have used any of our builds. Put on one zero, their energies agreed within 0.13 meV per atom in nine of ten, but about one magnetic run in fifty ended in another state."}}, "run_times": {"relaxation_and_ground_state": ["The learned potential PET-MAD, first guess at the structure, which DFT may not use (10 atoms): 10 s on 4 vCPUs (Intel Xeon).", "r²SCAN+rVV10 single point, 4 runs (10 atoms): from 7 s (6×6×6 k-mesh) to 17 s (4×4×4 k-mesh, spin-polarised) on 4 vCPUs (Intel Xeon), summing to 40 s.", "r²SCAN+rVV10 relaxation (10 atoms, 4×4×4 k-mesh, 5 steps): 9 s on 4 vCPUs (Intel Xeon).", "r²SCAN+rVV10 relaxation (10 atoms, 6×6×6 k-mesh, 2 steps): 4 s on 16 vCPUs (AMD EPYC).", "r²SCAN+rVV10 single point with band energies, 2 runs (10 atoms, 5×5×5 k-mesh): 6 s (bands at 2 k-points) and 9 s (bands at 29 k-points) on 4 vCPUs.", "Together these used 6.0 vCPU-minutes."]}}